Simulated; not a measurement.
{"formula": "Y(BH4)3", "space_group": "Fm-3c", "property": "point defect", "of": {"defect": "Zr on Y's site"}, "method": {"name": "HSE06 supercell at one k-point, with the atoms held where r²SCAN left them after a search in PBEsol, and corrected for its size", "program": "VASP 6.6.1, with our DFT code for the band gap and the permittivities, and pydefect 0.10.1 for the correction"}, "notes": ["VASP then ran HSE06 on four of the defect's structures and on the perfect cell, with the atoms held. Those are the states that were stable in r²SCAN or might become so, with any other spin that lay lowest in PBEsol but that neither of the two could hold, and the hybrid hasn't tested any other charge. The valence-band top is the perfect cell's highest level, moved by r²SCAN's step from its k-point to the true top, and the gap of 5.9 eV is HSE06's by our DFT code.", "Where Zr has a partly filled d or f shell, its levels are less sure, since its structures and spins come from semilocal functionals, and a hybrid too can misplace such a shell.", "Each charge's spin was chosen at a k-point that splits degenerate levels, and in PBEsol unless another came close there, so a higher one may be the true one. Only the nearest neighbours are listed, so longer bonds may be left out.", "The remaining notes are on the crystal's structure and ground state.", "The gap in r²SCAN is typically 20 to 30% too narrow, by our tests."], "caution": "Some of these results are doubtful; see the notes after them.", "values": {"host_band_gap_eV": 5.89, "stable_charges": [1, 0, -1], "transition_levels": [{"charges": "+1/0", "above_valence_band_eV": 4.2, "below_conduction_band_eV": 1.7}, {"charges": "0/-1", "above_valence_band_eV": 5.85, "below_conduction_band_eV": 0.05}]}, "structure": {"cell": {"a": 10.993}, "sites": [["Y", "8b", 0, 0, 0], ["B", "24c", 0.25, 0, 0], ["H", "96i", 0, 0.0927, 0.1886]], "relaxed_in": "r²SCAN", "starting_structure": "a calculated one from the Open Quantum Materials Database"}, "ground_state": {"method": "r²SCAN", "program": "our DFT code", "energy_above_hull_meV_per_atom": 0, "magnetic_order": "none"}, "notes_on_the_results": {"notes": ["Charges from +1 to −3 were calculated, in a supercell of 128 atoms whose images lie 11.0 Å apart. There, at one mean-value k-point, away from Γ, VASP relaxed 20 defect structures with PBEsol, and then, with r²SCAN, the best at each charge that the defect held. A relaxation stops, often at its first step in the second functional, once it is predicted to gain under 4 meV more in the first or 8 meV in the second, and that gain is counted. One that runs out of steps may have up to 50 meV left. The size correction (after Kumagai and Oba) uses a static permittivity of 5.0.", "As the Fermi level rises through the gap, the defect's charge goes from +1 to 0, then −1. (+1/0) lies 4.20 eV above the valence-band top and 1.70 eV below the conduction-band bottom. (0/−1) lies 5.85 eV above the valence-band top and 0.05 eV below the conduction-band bottom.", "Counting from the valence-band top, the study from r²SCAN's energies, in the same gap, has (+1/0) at 4.16 eV; (0/−1) at 5.71 eV.", "At a charge of +1, it has 12 H at 2.16 Å and 6 B at 2.63 Å, where Y had 12 H at 2.31 Å and 6 B at 2.75 Å. At a charge of 0, with one unpaired electron and 83% of the atoms' spin on one Zr, it has 12 H at 2.19 to 2.33 Å and 6 B at 2.66 to 2.76 Å, where Y had 12 H at 2.31 Å and 6 B at 2.75 Å. At a charge of −1, with two unpaired electrons and 77% of the atoms' spin on one Zr, it has 12 H at 2.24 to 2.37 Å and 6 B at 2.69 to 2.79 Å, where Y had 12 H at 2.31 Å and 6 B at 2.75 Å.", "In HSE06 some of the charge is in a band at a charge of −2, so that state is left out.", "The level (0/−1) lies so near the conduction-band bottom that the charge −1 may not be stable. HSE06 often makes so wide a gap too narrow, by a few tenths of an eV or, in the widest, by over 2 eV, so levels may lie further from one edge or both than is given, and one just inside the true gap may be missed."], "on_the_method": {"known_error": "Twenty donors' levels were 0.13 eV from measured ones on average, but the eight deeper than 0.1 eV were 0.3 off and the worst 1.2."}}, "run_times": {"this_property": ["Our DFT code, r²SCAN single point (32 atoms, 3×3×3 k-mesh): 4 s on 4 vCPUs (AMD EPYC).", "Our DFT code, HSE06 single point (32 atoms, 16 k-points): 14 s on 16 vCPUs (Intel Xeon).", "Our DFT code, r²SCAN single point with band energies (32 atoms, 4×4×4 k-mesh, bands at 4 k-points): 4 s on 4 vCPUs (AMD EPYC).", "Our DFT code, r²SCAN DFPT Γ-point phonons, permittivity and Born charges with their ground state (32 atoms, 3×3×3 k-mesh, further k-points of its own for the field's response): 15 s on 16 vCPUs (AMD EPYC).", "pydefect, finite-size charge corrections, 26 runs: 2 to 4 s each on 4 vCPUs (AMD EPYC), summing to 68 s.", "Its runs, timed or not, include those on the perfect crystal, and the semilocal search for the defect's structures."]}}